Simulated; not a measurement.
{"formula": "AlN", "space_group": "P6_3mc", "property": "relaxed structure and ground state", "method": {"name": "vdW-DF2", "program": "VASP 6.6.1", "in_general": "The crystal is relaxed with density functional theory in VASP, a plane-wave PAW code, using vdW-DF2, a nonlocal van der Waals functional, with spin. DFT starts from a learned potential's guess (PET-MAD or PET-OMat) where that lies near the starting structure, and from the starting structure too where the guess goes far. A few collinear magnetic orders are tried wherever a moment survives, and the relaxation keeps the starting symmetry unless such an order lowers it. All this is at 0 K, for perfectly ordered crystals, without zero-point energy, spin–orbit coupling or a Hubbard U. VASP gives the energies, forces and stresses, and our own optimiser moves the atoms and the cell, with the stress corrected for the finite cutoff."}, "values": {"volume_Å3_per_atom": 10.93, "density_g_per_cm3": 3.11, "formation_energy_eV_per_atom": -1.623, "band_gap_eV": 4.17, "least_direct_gap_eV": 4.17, "magnetic_order": "none"}, "structure": {"cell": {"a": 3.153, "c": 5.081}, "sites": [["Al", "2b", "1/3", "2/3", 0], ["N", "2b", "1/3", "2/3", 0.3801]], "relaxed_in": "vdW-DF2", "starting_structure": "a measured one from the Crystallography Open Database", "before_relaxation": {"space_group": "P6_3mc", "cell": {"a": 3.111, "c": 4.978}, "sites": [["Al", "2b", "1/3", "2/3", 0], ["N", "2b", "1/3", "2/3", 0.385]]}}, "measured": ["Measured at an unlisted temperature: a = 3.111 Å and c = 4.978 Å (Wyckoff, Crystal Structures, volume 1, 1963; COD 9008860). The relaxed volume is 4.8% larger. In the measured cell, the relaxed fractional coordinates put every atom within 0.02 Å of its measured place."], "notes_on_the_results": {"notes": ["Relaxed AlN: space group P6_3mc, 4 atoms in the primitive cell, 10.93 Å³ per atom, 3.11 g/cm³", "Neighbours: Al has 4 N (3 at 1.92 and 1 at 1.93 Å) [AlN₄ tetrahedron]. N has 4 Al (3 at 1.92 and 1 at 1.93 Å). The shortest Al–Al distance is 3.13 Å.", "Formation energy: −1.623 eV per atom, from fcc Al (space group Fm-3m) and N₂ molecules.", "Magnetism: no moments survive from a start with parallel spins.", "Band gap (vdW-DF2): 4.17 eV, direct, at Γ."]}, "run_times": {"this_calculation": ["VASP, vdW-DF2 single point, 2 runs (4 atoms): 13 s (144 k-points, spin-polarised, light settings) and 19 s (600 k-points) on 16 vCPUs (AMD EPYC).", "The learned potential PET-OMat, finite-difference Hessian to precondition DFT's relaxation (4 atoms): 11 s on 4 vCPUs (AMD EPYC).", "VASP, vdW-DF2 relaxation (4 atoms, 144 k-points, 4 steps): 23 s on 16 vCPUs (AMD EPYC).", "VASP, vdW-DF2 single point with band energies (4 atoms, 245 k-points, bands at 128 k-points): 19 s on 16 vCPUs (Intel Xeon).", "Together these used 20 vCPU-minutes."]}}